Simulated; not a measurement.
{"formula": "Sc5NbZn4", "space_group": "P4/mmm", "property": "electric field gradients and quadrupole couplings", "method": {"name": "r²SCAN", "program": "dft", "known_error": "In our tests on 74 crystals, 83 quadrupole couplings of various elements lay typically 10% from the measured ones, and within 25% four times in five, though small ones can be far off."}, "notes": ["The gradients are for atoms at rest. Vzz is the tensor's principal value of largest size. A coupling is the size of eQVzz/h, for the isotope's tabulated quadrupole moment Q (Stone, IAEA, INDC(NDS)-0833, 2021). A site's number counts its element's sites in the structure's order."], "values": {"sites": {"Sc1": {"Vzz_1e21_V_per_m2": -0.09, "asymmetry": 0.0, "isotope": "45Sc", "quadrupole_coupling_size_MHz": 0.453, "highest_NQR_line_MHz": 0.097}, "Sc2": {"Vzz_1e21_V_per_m2": -0.33, "asymmetry": 0.0, "isotope": "45Sc", "quadrupole_coupling_size_MHz": 1.78, "highest_NQR_line_MHz": 0.381}, "Sc3": {"Vzz_1e21_V_per_m2": -0.77, "asymmetry": 0.0, "isotope": "45Sc", "quadrupole_coupling_size_MHz": 4.08, "highest_NQR_line_MHz": 0.874}, "Nb": {"Vzz_1e21_V_per_m2": 1.32, "asymmetry": 0.0, "Vzz_axis": "along c", "isotope": "93Nb", "quadrupole_coupling_size_MHz": 10.2, "highest_NQR_line_MHz": 1.7}, "Zn1": {"Vzz_1e21_V_per_m2": -0.31, "asymmetry": 0.0, "isotope": "67Zn", "quadrupole_coupling_size_MHz": 0.922, "highest_NQR_line_MHz": 0.277}, "Zn2": {"Vzz_1e21_V_per_m2": -0.55, "asymmetry": 0.0, "isotope": "67Zn", "quadrupole_coupling_size_MHz": 1.63, "highest_NQR_line_MHz": 0.488}}}, "structure": {"cell": {"a": 3.253, "c": 17.847}, "sites": [["Sc", "1a", 0, 0, 0], ["Sc", "2g", 0, 0, 0.1916], ["Sc", "2g", 0, 0, 0.3866], ["Nb", "1d", 0.5, 0.5, 0.5], ["Zn", "2h", 0.5, 0.5, 0.0957], ["Zn", "2h", 0.5, 0.5, 0.2885]], "relaxed_in": "r²SCAN", "starting_structure": "a calculated one from the Alexandria database"}, "ground_state": {"method": "r²SCAN", "program": "dft", "energy_above_hull_meV_per_atom": 61, "magnetic_order": "none"}, "notes_on_the_results": {"notes": ["By Löwdin's projections, Nb's d orbitals hold 4.52 electrons, and dxy + dx²−y² − (dxz + dyz)/2 − dz² is −0.19, with z along the axis of Vzz. These counts move charge from anions to cations, so they compare only between sites with like neighbours, and to about 0.03 electron. A positive imbalance makes Vzz more positive, but uneven p orbitals, which aren't counted, often outweigh it.", "At Sc1, Sc2, Sc3, Zn1 and Zn2, a coarser mesh of k-points may change the gradient by up to a quarter, or by 0.04 × 10²¹ V/m² where it is small."]}, "run_times": {"this_property": ["r²SCAN single point with electric field gradients, 2 runs (10 atoms): 10 s (1,024 k-points) and 17 s (2,028 k-points) on 16 vCPUs (AMD EPYC).", "r²SCAN single point (10 atoms, 484 k-points): 25 s on 4 vCPUs (AMD EPYC).", "Together these used 8.9 vCPU-minutes."]}}